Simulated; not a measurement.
{"material": "amorphous B₁O₀.₆N₀.₆ on monolayer WS₂", "family": "amorphous insulators on monolayer channels", "design": {"channel": "WS2", "host": "B", "guest": null, "share": 0.3, "nitrogen": 0.5}, "what": "one periodic stack of amorphous B₁O₀.₆N₀.₆ and monolayer WS₂, with two interfaces", "formula": "W12B74H8N46O46S24", "method": "A stack is periodic, with one perfect trigonal prismatic sheet of 12 formula units between the two faces of a film of the insulator. The film was melted and quenched alone by the learned potential PET-MAD, with every mass set to 25 u, and four hydrogens on each face, which extra anions balance (two H₂O in an oxide). Restraints kept it within 21 Å, the anions apart, and each hydrogen on an anion near its face. That potential, with D3's dispersion, laid the sheet on the film and set the stack's height. Then r²SCAN+rVV10 relaxed its atoms for up to about eight steps at Γ, and r²SCAN at one other k-point lined up the sheet and the film's middle by the potentials at their atoms. The insulator's edges are medians over 6 cells of the glass alone, which PET-MAD quenched and r²SCAN relaxed. They are from PBE0 with 1/ε∞ of exact exchange, in one snapshot of PET-MAD's zero-point and 300 K vibrations. The sheet is cut from the 2H crystal, as r²SCAN+rVV10 relaxes that. Its edges are the free sheet's in HSE06, each moved as spin–orbit coupling moves r²SCAN's. The code is our DFT code, but for the crystal, the spin–orbit shifts and the glass's ε∞, which are VASP's.", "check_against_measurements": {"summary": "This method failed its check, against 20 barriers for holes by photoemission on MoS₂ and WS₂ of one or more layers. A change of insulator was 1.31 eV off (root mean square), where 0.5 was allowed and predicting no change gives 1.28. The values were 1.0 eV off, and the worst, one each of TiO₂ and ZnO, 2.5 eV. Three changes of channel on silica were 0.95 eV off, against 0.57. Six conduction edges by internal photoemission were from 0.4 eV too low to 1.4 eV too high. These figures are from before hydrogen was tethered to the anions in the melt. The channel's gap, which the barrier for electrons subtracts, is unchecked, as are the density, the permittivity and the bonds.", "properties": {}}, "caveats": ["The barriers rest on the dipoles of the film's faces, which the potential and the assumed amount of hydrogen set, and the standard errors leave that out. The potential feels no long-range field, and nothing keeps a film unpolarised. So a stack's barriers are for the film's middle, between faces whose own can differ by 2 eV. An insulator that is grown on a sheet may meet it quite differently, and its screening of the sheet's gap isn't included.", "A stack has a gap if r²SCAN gives it over 0.3 eV at its one k-point. The others are averaged in, and the mean is unsound if they are the majority.", "By our own rule, a cell is partly crystallised if its cations' strongest Bragg peak is over half a perfect crystal's. Glassy ones have 0.15 to 0.4 of it, and some lie between.", "The hybrid's gaps of these glasses can miss those of real films by about 2 eV either way. Silica's is 9.9 eV against a measured 8.9 (Afanas'ev and Stesmans, 2000).", "The quick quench leaves defects in some films, such as molecules of water, or silicon with under four anions."], "this_stack": {"electron_barrier_ev": 2.564, "hole_barrier_ev": 2.245, "r2scan_gap_at_one_k_point_ev": 0.01}, "mean_of_all_stacks": {"electron_barrier_ev": 2.355, "hole_barrier_ev": 2.454, "percent_with_a_gap": 62.5}, "partly_crystallised": false, "strongest_bragg_peak_of_the_cations": 0.164, "closest_pair_across_without_hydrogen": {"atoms": "S–N", "angstrom": 2.88}, "hydrogens_on_no_anion": 0, "oxygens_with_two_or_more_hydrogens": 1, "quench_ps": 15.0, "structure_from_learned_potential": {"lattice_angstrom": [[10.97, 0.0, 0.0], [-5.485, 9.5, 0.0], [0.0, 0.0, 28.552]], "sites_fractional": [["W", 0.1642, 0.6711, 0.0525], ["S", 0.8309, 0.3373, 0.998], ["S", 0.8319, 0.3372, 0.1076], ["W", 0.331, 0.0041, 0.0527], ["S", 0.9974, 0.6701, 0.998], ["S", 0.9983, 0.6711, 0.1076], ["W", 0.1645, 0.1705, 0.0523], ["S", 0.8303, 0.8363, 0.9985], ["S", 0.8313, 0.8377, 0.1077], ["W", 0.3318, 0.5039, 0.0526], ["S", 0.9973, 0.1696, 0.9975], ["S", 0.998, 0.1706, 0.1072], ["W", 0.4977, 0.8375, 0.053], ["S", 0.165, 0.5044, 0.9978], ["S", 0.1648, 0.5042, 0.1066], ["W", 0.4978, 0.3375, 0.0526], ["S", 0.1641, 0.003, 0.9976], ["S", 0.1644, 0.0041, 0.1072], ["W", 0.6646, 0.6706, 0.0531], ["S", 0.3318, 0.3378, 0.9975], ["S", 0.3309, 0.337, 0.1072], ["W", 0.8315, 0.0037, 0.0526], ["S", 0.4984, 0.6718, 0.9985], ["S", 0.4979, 0.6711, 0.1077], ["W", 0.6649, 0.1713, 0.053], ["S", 0.3318, 0.8378, 0.998], ["S", 0.331, 0.8378, 0.1075], ["W", 0.832, 0.5041, 0.0531], ["S", 0.4982, 0.1705, 0.9979], ["S", 0.4977, 0.1716, 0.1071], ["W", 0.9974, 0.8366, 0.0526], ["S", 0.6653, 0.5044, 0.9986], ["S", 0.6644, 0.5039, 0.1078], ["W", 0.9978, 0.3369, 0.0524], ["S", 0.6642, 0.0045, 0.9985], ["S", 0.6657, 0.0045, 0.1073], ["O", 0.1379, 0.8037, 0.2493], ["O", 0.2617, 0.1236, 0.4536], ["O", 0.6554, 0.4222, 0.7757], ["B", 0.6891, 0.2999, 0.2863], ["N", 0.3431, 0.3026, 0.555], ["N", 0.4094, 0.5654, 0.5607], ["O", 0.8917, 0.1705, 0.3568], ["N", 0.0952, 0.6208, 0.4982], ["O", 0.5239, 0.0347, 0.1983], ["N", 0.5665, 0.4958, 0.5159], ["B", 0.7069, 0.4826, 0.4199], ["O", 0.3635, 0.6947, 0.6216], ["B", 0.7798, 0.464, 0.8709], ["O", 0.3446, 0.0245, 0.7687], ["N", 0.353, 0.2478, 0.8682], ["N", 0.6954, 0.3966, 0.4611], ["N", 0.8286, 0.008, 0.5117], ["B", 0.9826, 0.0677, 0.5235], ["B", 0.0643, 0.6785, 0.4574], ["B", 0.7893, 0.6976, 0.2841], ["O", 0.3164, 0.21, 0.2976], ["N", 0.658, 0.1984, 0.6311], ["N", 0.6437, 0.2452, 0.7214], ["O", 0.5633, 0.8473, 0.2594], ["O", 0.7832, 0.3269, 0.5602], ["B", 0.7166, 0.2024, 0.5363], ["O", 0.2354, 0.4435, 0.6247], ["O", 0.4738, 0.8872, 0.7057], ["B", 0.4917, 0.3631, 0.8571], ["O", 0.1712, 0.4327, 0.307], ["B", 0.7963, 0.0954, 0.4785], ["N", 0.5213, 0.4962, 0.3398], ["B", 0.6477, 0.1024, 0.8116], ["N", 0.9812, 0.7886, 0.3806], ["B", 0.3313, 0.5644, 0.6022], ["O", 0.628, 0.6395, 0.9026], ["N", 0.0246, 0.3418, 0.8234], ["O", 0.2959, 0.0633, 0.5329], ["B", 0.572, 0.1568, 0.2244], ["B", 0.5979, 0.4177, 0.3365], ["O", 0.1329, 0.1903, 0.8218], ["B", 0.6474, 0.2152, 0.6787], ["B", 0.5488, 0.9457, 0.7433], ["O", 0.0162, 0.2083, 0.7533], ["N", 0.7971, 0.754, 0.5133], ["B", 0.5302, 0.6023, 0.7258], ["B", 0.4353, 0.451, 0.5449], ["B", 0.7271, 0.7877, 0.9021], ["N", 0.7826, 0.2728, 0.4057], ["N", 0.1459, 0.2744, 0.4665], ["N", 0.0883, 0.1786, 0.3171], ["O", 0.4739, 0.9449, 0.6177], ["O", 0.5426, 0.134, 0.8226], ["N", 0.2638, 0.4132, 0.8629], ["O", 0.4459, 0.8057, 0.5496], ["N", 0.6249, 0.4083, 0.8796], ["N", 0.2769, 0.5025, 0.7918], ["O", 0.5448, 0.7215, 0.7049], ["B", 0.915, 0.7341, 0.5086], ["B", 0.1655, 0.471, 0.8332], ["B", 0.4325, 0.743, 0.2729], ["B", 0.1488, 0.1452, 0.4634], ["N", 0.4316, 0.2623, 0.7353], ["B", 0.3896, 0.2093, 0.5377], ["B", 0.9305, 0.7571, 0.8885], ["N", 0.3189, 0.4028, 0.4028], ["N", 0.2906, 0.6366, 0.7162], ["O", 0.0696, 0.5054, 0.2123], ["B", 0.1888, 0.5957, 0.4049], ["B", 0.9983, 0.5251, 0.6252], ["N", 0.2113, 0.2302, 0.7051], ["O", 0.3123, 0.7426, 0.2592], ["O", 0.6988, 0.243, 0.2441], ["N", 0.0686, 0.1945, 0.5514], ["B", 0.7488, 0.856, 0.5101], ["B", 0.2134, 0.9004, 0.6871], ["O", 0.8538, 0.4448, 0.6317], ["B", 0.0191, 0.9214, 0.3598], ["B", 0.1839, 0.1261, 0.3154], ["N", 0.4162, 0.6292, 0.302], ["O", 0.1176, 0.4243, 0.523], ["O", 0.8126, 0.9427, 0.2577], ["N", 0.9025, 0.6946, 0.2814], ["B", 0.4063, 0.0372, 0.8112], ["B", 0.0876, 0.2391, 0.7115], ["B", 0.8921, 0.72, 0.421], ["N", 0.5749, 0.328, 0.2962], ["B", 0.8862, 0.3134, 0.8352], ["N", 0.3942, 0.4765, 0.7235], ["O", 0.2609, 0.6119, 0.3644], ["B", 0.481, 0.7052, 0.5375], ["B", 0.0454, 0.735, 0.2857], ["O", 0.1026, 0.7141, 0.3262], ["B", 0.277, 0.5503, 0.3259], ["N", 0.1113, 0.6699, 0.4105], ["B", 0.2164, 0.1377, 0.6666], ["B", 0.5803, 0.3123, 0.7455], ["B", 0.3493, 0.3272, 0.7229], ["B", 0.041, 0.6337, 0.5434], ["B", 0.2745, 0.8388, 0.2439], ["B", 0.0694, 0.726, 0.3712], ["B", 0.2363, 0.2672, 0.8534], ["B", 0.752, 0.3344, 0.3663], ["O", 0.748, 0.6249, 0.4198], ["N", 0.4884, 0.4625, 0.8207], ["N", 0.8745, 0.8462, 0.8995], ["B", 0.3644, 0.4749, 0.8216], ["B", 0.1958, 0.8719, 0.8589], ["B", 0.1104, 0.2992, 0.5141], ["O", 0.6266, 0.0799, 0.5577], ["O", 0.863, 0.4168, 0.8533], ["B", 0.7658, 0.3274, 0.6074], ["N", 0.616, 0.9888, 0.7815], ["B", 0.9686, 0.1061, 0.347], ["B", 0.1947, 0.213, 0.5803], ["N", 0.4382, 0.1395, 0.2405], ["B", 0.3972, 0.9984, 0.2235], ["N", 0.6849, 0.4175, 0.3738], ["B", 0.1784, 0.6468, 0.6894], ["N", 0.7522, 0.1984, 0.4882], ["B", 0.7401, 0.2886, 0.4528], ["O", 0.1437, 0.9957, 0.3347], ["B", 0.5939, 0.5029, 0.7847], ["B", 0.2096, 0.0508, 0.4969], ["O", 0.1729, 0.588, 0.8542], ["O", 0.8254, 0.0846, 0.4327], ["O", 0.6602, 0.8653, 0.9056], ["O", 0.0421, 0.291, 0.6757], ["B", 0.6502, 0.6478, 0.5096], ["O", 0.0256, 0.2676, 0.25], ["O", 0.3283, 0.9452, 0.8464], ["N", 0.1711, 0.7699, 0.6866], ["B", 0.0978, 0.2976, 0.2902], ["B", 0.6855, 0.5577, 0.895], ["B", 0.1367, 0.5184, 0.4883], ["O", 0.7788, 0.1787, 0.8298], ["N", 0.6662, 0.7045, 0.2853], ["O", 0.9349, 0.9793, 0.3668], ["O", 0.7799, 0.3136, 0.321], ["O", 0.0632, 0.5824, 0.5839], ["B", 0.4314, 0.7424, 0.7046], ["B", 0.8321, 0.1734, 0.398], ["B", 0.0522, 0.2409, 0.7992], ["N", 0.1891, 0.1444, 0.6207], ["N", 0.9661, 0.7268, 0.4634], ["N", 0.0654, 0.0244, 0.4947], ["N", 0.0868, 0.5252, 0.6625], ["B", 0.2218, 0.3958, 0.4359], ["O", 0.5223, 0.2577, 0.5194], ["N", 0.261, 0.0422, 0.6914], ["O", 0.6342, 0.6147, 0.7545], ["B", 0.4252, 0.817, 0.5958], ["B", 0.4168, 0.4477, 0.3731], ["B", 0.4353, 0.2232, 0.2782], ["B", 0.305, 0.5317, 0.7432], ["N", 0.8319, 0.6042, 0.8897], ["N", 0.1894, 0.5089, 0.4429], ["B", 0.1257, 0.418, 0.6545], ["B", 0.6812, 0.8368, 0.2664], ["B", 0.5999, 0.3896, 0.4998], ["O", 0.9684, 0.7041, 0.5474], ["B", 0.5335, 0.6076, 0.3086], ["B", 0.3463, 0.1083, 0.7325], ["N", 0.5953, 0.7444, 0.5069], ["N", 0.0725, 0.8095, 0.8743], ["B", 0.5816, 0.07, 0.6024], ["H", 0.0996, 0.5164, 0.1798], ["H", 0.0346, 0.3521, 0.2341], ["H", 0.1505, 0.5752, 0.2295], ["H", 0.8254, 0.0314, 0.2463], ["H", 0.0828, 0.5775, 0.8622], ["H", 0.7309, 0.9631, 0.9033], ["H", 0.3066, 0.4522, 0.8947], ["H", 0.3417, 0.1653, 0.8871]]}, "structure_after_r2scan": {"lattice_angstrom": [[10.97, 0.0, 0.0], [-5.485, 9.5, 0.0], [0.0, 0.0, 28.552]], "sites_fractional": [["W", 0.1457, 0.666, 0.0562], ["S", 0.8126, 0.3333, 0.0011], ["S", 0.8125, 0.3326, 0.1111], ["W", 0.3124, 0.9997, 0.0563], ["S", 0.9797, 0.6664, 0.0015], ["S", 0.9792, 0.6659, 0.1116], ["W", 0.1459, 0.1662, 0.0561], ["S", 0.8127, 0.8318, 0.0023], ["S", 0.8128, 0.8337, 0.1116], ["W", 0.3126, 0.4999, 0.0563], ["S", 0.9797, 0.1667, 0.0009], ["S", 0.9792, 0.1662, 0.1111], ["W", 0.4794, 0.8333, 0.0564], ["S", 0.1461, 0.4998, 0.0011], ["S", 0.146, 0.4993, 0.1111], ["W", 0.4791, 0.3333, 0.0561], ["S", 0.1459, 0.9993, 0.0013], ["S", 0.1462, 0.0002, 0.1115], ["W", 0.6455, 0.6661, 0.0568], ["S", 0.3124, 0.3333, 0.0011], ["S", 0.3124, 0.3329, 0.1111], ["W", 0.813, 0.9999, 0.0559], ["S", 0.4793, 0.6666, 0.0015], ["S", 0.4788, 0.6666, 0.1116], ["W", 0.6458, 0.1661, 0.0561], ["S", 0.3125, 0.833, 0.0012], ["S", 0.3118, 0.8322, 0.111], ["W", 0.8127, 0.4997, 0.0563], ["S", 0.479, 0.1663, 0.0011], ["S", 0.4796, 0.1674, 0.1108], ["W", 0.9797, 0.8331, 0.0566], ["S", 0.6461, 0.5002, 0.0016], ["S", 0.6457, 0.4992, 0.1114], ["W", 0.9794, 0.333, 0.0561], ["S", 0.6453, 0.9997, 0.0011], ["S", 0.6474, 0.0001, 0.1109], ["O", 0.1013, 0.7591, 0.2417], ["O", 0.2605, 0.095, 0.4589], ["O", 0.6918, 0.4611, 0.7744], ["B", 0.6596, 0.2595, 0.2851], ["N", 0.3531, 0.3094, 0.5568], ["N", 0.4268, 0.5744, 0.5605], ["O", 0.8626, 0.1316, 0.3544], ["N", 0.0905, 0.5954, 0.4901], ["O", 0.4908, 0.9923, 0.1972], ["N", 0.5717, 0.4926, 0.5132], ["B", 0.6919, 0.4579, 0.4172], ["O", 0.3935, 0.7086, 0.6223], ["B", 0.8208, 0.5107, 0.8728], ["O", 0.3804, 0.0737, 0.773], ["N", 0.3955, 0.3, 0.8727], ["N", 0.6907, 0.3801, 0.4594], ["N", 0.8395, 0.0027, 0.5116], ["B", 0.9863, 0.0544, 0.5272], ["B", 0.048, 0.6435, 0.4493], ["B", 0.7529, 0.6606, 0.2804], ["O", 0.2865, 0.1792, 0.294], ["N", 0.687, 0.2191, 0.6318], ["N", 0.6739, 0.2762, 0.7217], ["O", 0.5253, 0.8132, 0.2637], ["O", 0.8037, 0.3407, 0.5586], ["B", 0.7415, 0.2122, 0.5369], ["O", 0.2537, 0.4592, 0.6256], ["O", 0.4919, 0.93, 0.7142], ["B", 0.5304, 0.4116, 0.8573], ["O", 0.1607, 0.3791, 0.281], ["B", 0.8018, 0.0879, 0.4789], ["N", 0.4906, 0.4554, 0.3372], ["B", 0.6822, 0.1476, 0.8167], ["N", 0.958, 0.7527, 0.3744], ["B", 0.3533, 0.5777, 0.6026], ["O", 0.6712, 0.6949, 0.9008], ["N", 0.0595, 0.3807, 0.826], ["O", 0.3029, 0.0673, 0.5416], ["B", 0.5399, 0.1135, 0.2241], ["B", 0.5717, 0.3808, 0.3347], ["O", 0.1677, 0.2288, 0.8294], ["B", 0.6766, 0.2424, 0.6791], ["B", 0.5712, 0.9866, 0.7512], ["O", 0.0531, 0.2348, 0.7591], ["N", 0.8059, 0.7466, 0.5086], ["B", 0.5605, 0.6465, 0.7264], ["B", 0.446, 0.4565, 0.5443], ["B", 0.772, 0.8413, 0.9007], ["N", 0.7672, 0.247, 0.404], ["N", 0.1346, 0.2392, 0.4653], ["N", 0.0492, 0.1335, 0.3095], ["O", 0.5117, 0.9585, 0.6213], ["O", 0.5844, 0.1918, 0.825], ["N", 0.3041, 0.4622, 0.8635], ["O", 0.4792, 0.8223, 0.5511], ["N", 0.6669, 0.462, 0.879], ["N", 0.306, 0.5329, 0.79], ["O", 0.5716, 0.7713, 0.7123], ["B", 0.9216, 0.7226, 0.5029], ["B", 0.2013, 0.5127, 0.8321], ["B", 0.3945, 0.7029, 0.2744], ["B", 0.1443, 0.1127, 0.4664], ["N", 0.467, 0.3039, 0.7345], ["B", 0.3987, 0.2135, 0.5416], ["B", 0.9755, 0.8028, 0.8926], ["N", 0.2649, 0.3355, 0.3912], ["N", 0.3145, 0.6742, 0.7174], ["O", 0.99, 0.4501, 0.2176], ["B", 0.136, 0.5285, 0.3933], ["B", 0.0262, 0.5465, 0.6214], ["N", 0.2448, 0.27, 0.7063], ["O", 0.2734, 0.6982, 0.2585], ["O", 0.6675, 0.2005, 0.243], ["N", 0.0803, 0.1881, 0.5519], ["B", 0.7596, 0.8499, 0.5067], ["B", 0.2391, 0.9342, 0.6896], ["O", 0.8818, 0.4654, 0.6294], ["B", 0.9949, 0.8856, 0.3547], ["B", 0.1528, 0.0906, 0.3098], ["N", 0.379, 0.5876, 0.3025], ["O", 0.1347, 0.4141, 0.5179], ["O", 0.7753, 0.9073, 0.2587], ["N", 0.8646, 0.6561, 0.2735], ["B", 0.448, 0.0923, 0.8149], ["B", 0.1199, 0.2775, 0.7167], ["B", 0.876, 0.6923, 0.4166], ["N", 0.5449, 0.286, 0.2956], ["B", 0.9232, 0.3544, 0.8386], ["N", 0.4267, 0.5183, 0.7211], ["O", 0.1581, 0.4998, 0.3489], ["B", 0.5001, 0.7132, 0.537], ["B", 0.0065, 0.6921, 0.278], ["O", 0.0633, 0.6684, 0.3179], ["B", 0.2286, 0.4827, 0.3132], ["N", 0.0759, 0.6186, 0.4013], ["B", 0.2411, 0.1661, 0.671], ["B", 0.6163, 0.3509, 0.7446], ["B", 0.3872, 0.3708, 0.7223], ["B", 0.0518, 0.6228, 0.5364], ["B", 0.2396, 0.7951, 0.2412], ["B", 0.0358, 0.6808, 0.3634], ["B", 0.2761, 0.3151, 0.8579], ["B", 0.7304, 0.3035, 0.3645], ["O", 0.7315, 0.5993, 0.4168], ["N", 0.524, 0.5029, 0.8189], ["N", 0.92, 0.8918, 0.9079], ["B", 0.3984, 0.5137, 0.8198], ["B", 0.2405, 0.9258, 0.8632], ["B", 0.1176, 0.284, 0.5117], ["O", 0.6608, 0.0921, 0.561], ["O", 0.9023, 0.4603, 0.8568], ["B", 0.7923, 0.3459, 0.6063], ["N", 0.6378, 0.025, 0.7899], ["B", 0.9375, 0.066, 0.3429], ["B", 0.2059, 0.2228, 0.5821], ["N", 0.4063, 0.097, 0.2402], ["B", 0.3658, 0.9578, 0.2226], ["N", 0.6628, 0.3865, 0.3718], ["B", 0.2033, 0.6805, 0.689], ["N", 0.7676, 0.1984, 0.4885], ["B", 0.7383, 0.2745, 0.4519], ["O", 0.1178, 0.9613, 0.329], ["B", 0.6288, 0.541, 0.7825], ["B", 0.2147, 0.037, 0.5047], ["O", 0.2112, 0.6352, 0.8497], ["O", 0.8115, 0.0612, 0.4327], ["O", 0.715, 0.9253, 0.8947], ["O", 0.0724, 0.3351, 0.6842], ["B", 0.6574, 0.6435, 0.5056], ["O", 0.9425, 0.2024, 0.2497], ["O", 0.3727, 0.0032, 0.8514], ["N", 0.1948, 0.8037, 0.6866], ["B", 0.0507, 0.243, 0.2801], ["B", 0.7266, 0.6105, 0.8936], ["B", 0.1301, 0.4911, 0.4806], ["O", 0.8142, 0.2182, 0.8353], ["N", 0.6302, 0.6688, 0.2848], ["O", 0.9126, 0.9444, 0.3648], ["O", 0.7545, 0.2793, 0.3191], ["O", 0.084, 0.5824, 0.5776], ["B", 0.4549, 0.7875, 0.7112], ["B", 0.8131, 0.1444, 0.3966], ["B", 0.0872, 0.2762, 0.8047], ["N", 0.2005, 0.1666, 0.6261], ["N", 0.9579, 0.7009, 0.457], ["N", 0.0675, 0.0016, 0.5018], ["N", 0.1184, 0.5621, 0.6598], ["B", 0.1879, 0.3455, 0.4287], ["O", 0.5284, 0.2554, 0.5222], ["N", 0.2897, 0.0771, 0.6951], ["O", 0.6666, 0.6507, 0.7518], ["B", 0.46, 0.8319, 0.5976], ["B", 0.3751, 0.392, 0.3663], ["B", 0.4051, 0.1856, 0.2768], ["B", 0.3327, 0.5673, 0.7415], ["N", 0.8731, 0.6539, 0.8903], ["N", 0.1564, 0.4599, 0.4337], ["B", 0.1537, 0.4511, 0.6567], ["B", 0.6443, 0.8025, 0.268], ["B", 0.6036, 0.383, 0.4993], ["O", 0.9837, 0.6983, 0.5407], ["B", 0.499, 0.5687, 0.3079], ["B", 0.3811, 0.15, 0.7348], ["N", 0.6058, 0.7432, 0.5034], ["N", 0.1168, 0.8583, 0.8791], ["B", 0.6151, 0.0859, 0.6054], ["H", 0.9652, 0.4998, 0.1952], ["H", 0.9422, 0.282, 0.2343], ["H", 0.0834, 0.5175, 0.2286], ["H", 0.7941, 0.0004, 0.2494], ["H", 0.1222, 0.6245, 0.8593], ["H", 0.7861, 0.0229, 0.8913], ["H", 0.3527, 0.5106, 0.8939], ["H", 0.389, 0.2233, 0.8939]]}, "definitions": "The barrier for holes is the channel's valence edge less the insulator's, and that for electrons is the insulator's conduction edge less the channel's. By our own rule, the glass's valence edge passes over one filled level for every 20 anions, which in oxides usually puts it 0.2 to 0.7 eV under the highest, and with nitrogen can put it further. Its conduction edge passes over up to as many empty levels that are spread over fewer than ten atoms.", "run_times": ["r²SCAN and HSE06 on the channel in our DFT code, 2 runs (3 to 12 atoms): 22 to 28 s each on 16 vCPUs (AMD EPYC, Intel Xeon).", "melt, quench and vibrations of the glass with PET-MAD, 6 runs (143 atoms): 3,389 to 4,560 s each on 4 vCPUs (AMD EPYC).", "r²SCAN relaxation of the glass in our DFT code, 6 runs (143 atoms): 222 to 706 s each on 16 vCPUs (AMD EPYC).", "levels of the glass in our DFT code, once with HSE06 and twice with dielectric-dependent PBE0, 6 runs (143 atoms): 237 to 457 s each on 16 vCPUs (AMD EPYC, Intel Xeon).", "melt and quench of the film with PET-MAD, 16 runs (174 atoms): 1,191 to 3,802 s each on 4 vCPUs (AMD EPYC, Intel Xeon).", "relaxation of the sheet on the film with PET-MAD and D3, 16 runs (210 atoms): 469 to 1,260 s each on 4 vCPUs (AMD EPYC).", "r²SCAN+rVV10 relaxation of the stack in our DFT code, 16 runs (210 atoms): 71 to 200 s each on 16 vCPUs (AMD EPYC, Intel Xeon)."]}